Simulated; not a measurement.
{"material": "amorphous SiO₂/largely crystalline HfO₂ with an oxide layer of 50% Mg and 50% Rb", "family": "dipole layers between amorphous silica and largely crystalline hafnia", "design": {"dopant": "Rb", "codopant": "Mg", "share": 50}, "added_cations_1e14_per_cm2": {"Mg": 3.63, "Rb": 3.63}, "method": "Learned potentials made this structure. NEP89 quenched the two films, and PET-MAD relaxed them, and then, with every mass set to 25 u, melted the middle of the stack at 5000 K, held it at 3200 K for 4.5 ps, cooled it to 1400 K in 9 ps and then to 100 K, and relaxed it. r²SCAN at 500 eV (PAW, Γ point, dipole correction) then relaxed it for up to 12 steps, towards 0.12 eV/Å. Atoms tagged 0 stayed where the potentials put them, and those tagged 2 moved as one body. The undoped stacks' and crystalline oxides' values were calculated beforehand in the DFT code, with the same PAW files. A threshold shift is the vacuum step of a blank, which is the same stack with a layer of HfO₂, less this stack's.", "check_against_measurements": "This method missed its check: for six elements, differences between mean shifts were 0.32 V off, where 0.25 was allowed and predicting no change gives 0.44. That supports a large change's direction, and not its size. The other quantities are unchecked. No measured shift was compared for Rb.", "limits": "There is no silicon channel, gate metal or fixed charge, and the layer was put at the interface by hand. The potentials have no explicit long-range electrostatics. PET-MAD's energies favour large dipoles more than r²SCAN's do, so it probably exaggerates differences between layers. The slab's free faces can set its gap. The melt's height is fixed by an assumed volume for each oxide, which the added thickness mostly repeats.", "note": "This is one small glass. Its step scatters from glass to glass by 0.6 to 1.2 V, depending on the layer, so only the mean of many is a prediction. A state's shares are as the DFT code divides it among the atoms, and another division would give other shares.", "zero_of_the_shifts": "The blank only adds HfO₂ to HfO₂, which should shift nothing, yet its vacuum step lies 0.26 ± 0.05 V from that of the stack with no layer, for an unknown cause. So the zero of these shifts is unsure by about that much, and those from the blank were mostly more negative than the measured ones.", "threshold_shift_of_all_cells_V": {"mean": -1.329, "standard_error": 0.092, "cells": 126, "mean_from_the_stack_with_no_layer": -1.071}, "r2SCAN": {"vacuum_step_hafnia_less_silica_eV": -0.831, "slab_gap_eV": 4.198, "highest_filled_state_shares": {"O": 0.95, "Si": 0.0, "Hf": 0.05, "Rb": 0.0, "Mg": 0.0}, "lowest_empty_state_shares": {"O": 0.58, "Si": 0.04, "Hf": 0.12, "Rb": 0.15, "Mg": 0.11}, "threshold_shift_V": -0.085, "largest_force_left_eV_per_angstrom": 0.078, "dopants": {"Mg": {"effective_coordination_number": 3.69, "oxygen_bond_angstrom": 2.0, "share_of_its_oxygens_on_Si": 0.46, "share_of_its_oxygens_on_Hf": 0.54}, "Rb": {"effective_coordination_number": 5.61, "oxygen_bond_angstrom": 2.987, "share_of_its_oxygens_on_Si": 0.52, "share_of_its_oxygens_on_Hf": 0.57}}, "Si_O_Si_bridges": 43, "oxygens_on_one_Si": 10, "O_O_bonds": 0}, "structure_from_the_learned_potentials": {"cell_angstrom": [10.5, 10.5, 29.0], "elements": "O O O O O O O O O O Si O O Si O Si O Si Si Si O O Si O Si Si O O O O O O O O O Si Si Si Si O O O O Si Si Si Si O O O O O O Si O Si Si Si O Si Si O O O Si O O O O O O O O O Hf O O Hf O O O O Hf Hf O Hf Hf O O O O O O O Hf Hf Hf O O O Hf O O O O Hf O O O O O Hf Hf O O O O Hf O O O Hf Hf O O Hf Hf O O O Hf O Hf O O Hf Hf O Hf O Hf O O O O Rb Mg Rb O O Mg O Rb Mg Mg O Rb O", "tags": "11111101011001100110110011000111111010000000110010101101010001010100000021221212222211112112111112211221111222121222221121212211222221111121221111111111111111", "positions_angstrom": [[1.133, 6.685, 10.169], [6.095, 5.271, 12.521], [9.347, 10.205, 10.873], [1.299, 0.426, 10.106], [9.11, 6.561, 13.811], [10.333, 4.841, 11.089], [4.453, 9.65, 6.889], [10.064, 0.934, 13.253], [8.537, 1.467, 6.44], [9.067, 7.056, 11.092], [6.876, 3.995, 11.839], [7.376, 3.233, 5.127], [0.946, 4.693, 7.129], [1.404, 4.681, 13.971], [5.802, 0.224, 10.769], [6.876, 3.673, 9.05], [5.668, 2.308, 6.652], [6.092, 0.964, 12.209], [1.4, 2.043, 10.445], [7.638, 4.477, 6.168], [7.264, 4.52, 10.35], [7.022, 2.094, 9.45], [7.037, 1.801, 5.912], [3.736, 7.984, 8.948], [9.86, 3.583, 11.955], [10.354, 10.288, 9.639], [4.227, 7.091, 6.541], [0.634, 2.072, 6.72], [2.06, 8.692, 7.022], [7.109, 7.75, 12.762], [6.002, 2.648, 12.005], [3.851, 5.592, 10.261], [7.586, 0.55, 12.676], [10.376, 2.364, 11.055], [9.332, 8.972, 13.018], [10.15, 5.696, 7.152], [8.694, 7.562, 12.594], [1.544, 3.213, 7.458], [5.978, 0.838, 9.299], [6.539, 0.26, 5.535], [0.088, 8.867, 8.854], [5.784, 6.479, 8.517], [7.687, 3.846, 7.666], [4.573, 2.698, 7.778], [5.776, 6.979, 12.35], [4.65, 6.784, 9.634], [0.469, 8.68, 7.272], [9.09, 5.178, 6.027], [5.457, 7.501, 10.866], [5.279, 3.87, 8.692], [4.566, 7.103, 13.367], [10.352, 9.984, 6.496], [2.511, 4.845, 12.838], [9.083, 10.47, 12.455], [9.738, 0.863, 8.627], [10.158, 6.816, 15.046], [5.798, 6.813, 6.91], [10.127, 6.21, 10.147], [4.536, 1.378, 8.734], [9.944, 0.983, 7.026], [3.575, 8.362, 7.358], [4.937, 0.615, 13.218], [6.461, 5.6, 6.081], [0.162, 3.686, 13.408], [6.073, 9.755, 6.752], [2.516, 2.404, 11.509], [9.519, 5.755, 8.646], [6.605, 8.215, 6.6], [3.15, 3.108, 7.117], [6.627, 10.364, 8.167], [1.504, 2.949, 9.046], [10.481, 7.232, 6.755], [4.651, 1.193, 22.056], [1.188, 7.265, 17.996], [1.149, 7.914, 23.445], [1.146, 9.168, 21.862], [6.6, 8.124, 19.031], [6.398, 5.33, 22.345], [6.292, 2.622, 19.482], [1.151, 6.443, 22.058], [6.397, 3.955, 23.815], [8.145, 9.17, 21.862], [9.898, 5.331, 22.345], [4.651, 2.663, 23.447], [6.25, 5.122, 20.269], [1.384, 3.669, 19.848], [10.462, 8.752, 17.44], [0.941, 1.98, 18.953], [8.148, 6.446, 22.055], [1.213, 4.706, 18.143], [3.108, 2.482, 19.904], [1.152, 3.917, 21.865], [7.944, 5.321, 18.336], [6.445, 10.334, 20.21], [0.654, 1.806, 14.645], [2.842, 6.143, 18.2], [2.728, 0.824, 18.584], [2.9, 1.515, 23.873], [2.898, 3.956, 23.824], [9.594, 0.148, 20.108], [8.132, 9.222, 19.718], [9.894, 1.516, 23.872], [2.9, 6.766, 23.873], [2.897, 5.1, 20.14], [4.259, 10.091, 17.976], [7.866, 3.842, 19.725], [3.511, 2.135, 17.24], [6.398, 9.206, 23.821], [8.149, 1.198, 22.047], [4.649, 6.445, 22.054], [3.108, 10.283, 20.242], [9.896, 0.08, 22.346], [4.697, 3.669, 19.793], [6.397, 6.764, 23.872], [9.898, 6.766, 23.871], [4.655, 9.169, 21.86], [4.646, 3.918, 21.864], [2.898, 0.08, 22.345], [4.199, 7.336, 18.95], [8.752, 9.896, 17.77], [1.148, 1.193, 22.062], [4.809, 9.158, 19.635], [4.65, 7.914, 23.445], [2.327, 0.992, 14.389], [2.899, 9.207, 23.814], [8.149, 2.664, 23.441], [3.545, 3.82, 16.265], [4.598, 4.664, 18.012], [8.149, 3.922, 21.859], [6.403, 1.513, 23.87], [8.148, 7.915, 23.446], [9.897, 3.958, 23.817], [6.401, 0.078, 22.345], [1.145, 10.246, 17.74], [10.095, 1.516, 16.228], [9.828, 1.134, 18.226], [9.925, 5.869, 18.356], [8.674, 2.678, 18.339], [1.149, 2.666, 23.449], [9.638, 6.015, 16.341], [2.9, 5.328, 22.35], [9.894, 9.208, 23.818], [9.432, 7.706, 18.999], [8.331, 3.654, 12.496], [4.494, 3.552, 14.583], [2.85, 8.991, 11.506], [3.582, 2.001, 13.261], [8.033, 3.88, 15.658], [3.191, 5.828, 16.266], [10.475, 8.329, 15.498], [4.282, 5.201, 13.566], [1.0, 6.152, 14.427], [6.307, 0.995, 17.063], [2.15, 5.147, 10.87], [6.082, 6.314, 18.719], [1.725, 3.664, 15.208], [3.406, 8.981, 15.341], [9.934, 4.738, 20.116]]}, "structure_after_r2SCAN": {"cell_angstrom": [10.5, 10.5, 29.0], "elements": "O O O O O O O O O O Si O O Si O Si O Si Si Si O O Si O Si Si O O O O O O O O O Si Si Si Si O O O O Si Si Si Si O O O O O O Si O Si Si Si O Si Si O O O Si O O O O O O O O O Hf O O Hf O O O O Hf Hf O Hf Hf O O O O O O O Hf Hf Hf O O O Hf O O O O Hf O O O O O Hf Hf O O O O Hf O O O Hf Hf O O Hf Hf O O O Hf O Hf O O Hf Hf O Hf O Hf O O O O Rb Mg Rb O O Mg O Rb Mg Mg O Rb O", "tags": "11111101011001100110110011000111111010000000110010101101010001010100000021221212222211112112111112211221111222121222221121212211222221111121221111111111111111", "positions_angstrom": [[1.098, 6.675, 10.245], [6.046, 5.172, 12.588], [9.314, 10.15, 10.846], [1.284, 0.416, 10.098], [9.076, 6.423, 13.731], [10.28, 4.817, 11.114], [4.453, 9.65, 6.889], [10.04, 0.836, 13.193], [8.537, 1.467, 6.44], [8.991, 7.014, 11.055], [6.833, 3.942, 11.86], [7.376, 3.233, 5.127], [0.946, 4.693, 7.129], [1.405, 4.518, 13.97], [5.796, 0.178, 10.746], [6.876, 3.673, 9.05], [5.668, 2.308, 6.652], [6.072, 0.909, 12.192], [1.38, 2.035, 10.423], [7.638, 4.477, 6.168], [7.228, 4.498, 10.377], [7.022, 2.089, 9.448], [7.037, 1.801, 5.912], [3.736, 7.984, 8.948], [9.824, 3.532, 11.939], [10.344, 10.277, 9.636], [4.227, 7.091, 6.541], [0.634, 2.072, 6.72], [2.06, 8.692, 7.022], [7.037, 7.634, 12.759], [5.971, 2.579, 11.987], [3.746, 5.499, 10.07], [7.554, 0.483, 12.668], [10.351, 2.336, 11.019], [9.238, 8.884, 13.008], [10.15, 5.696, 7.152], [8.618, 7.472, 12.567], [1.544, 3.213, 7.458], [5.978, 0.838, 9.299], [6.539, 0.26, 5.535], [0.088, 8.867, 8.854], [5.784, 6.479, 8.517], [7.687, 3.846, 7.666], [4.573, 2.698, 7.778], [5.695, 6.831, 12.405], [4.593, 6.723, 9.603], [0.469, 8.68, 7.272], [9.09, 5.178, 6.027], [5.328, 7.345, 10.926], [5.279, 3.87, 8.692], [4.545, 7.062, 13.471], [10.352, 9.984, 6.496], [2.594, 4.716, 12.929], [9.039, 10.377, 12.426], [9.738, 0.863, 8.627], [10.112, 6.61, 14.978], [5.798, 6.813, 6.91], [10.102, 6.184, 10.165], [4.536, 1.378, 8.734], [9.944, 0.983, 7.026], [3.575, 8.362, 7.358], [4.9, 0.552, 13.178], [6.461, 5.6, 6.081], [0.155, 3.57, 13.378], [6.073, 9.755, 6.752], [2.507, 2.374, 11.478], [9.519, 5.755, 8.646], [6.605, 8.215, 6.6], [3.15, 3.108, 7.117], [6.627, 10.364, 8.167], [1.504, 2.949, 9.046], [10.481, 7.232, 6.755], [4.772, 0.815, 21.988], [1.293, 6.887, 17.839], [1.269, 7.536, 23.377], [1.267, 8.79, 21.794], [6.731, 7.765, 18.957], [6.518, 4.951, 22.277], [6.39, 2.295, 19.388], [1.272, 6.064, 21.989], [6.518, 3.576, 23.747], [8.266, 8.792, 21.794], [10.019, 4.953, 22.277], [4.771, 2.284, 23.379], [6.359, 4.772, 20.187], [1.513, 3.339, 19.767], [10.565, 8.417, 17.395], [1.062, 1.647, 18.891], [8.269, 6.067, 21.987], [1.38, 4.342, 18.017], [3.235, 2.129, 19.816], [1.272, 3.538, 21.797], [8.055, 4.952, 18.254], [6.569, 9.968, 20.136], [0.658, 1.66, 14.58], [2.982, 5.816, 18.053], [2.839, 0.452, 18.548], [3.021, 1.137, 23.805], [3.019, 3.578, 23.755], [9.73, -0.22, 20.054], [8.255, 8.861, 19.66], [10.014, 1.138, 23.804], [3.021, 6.388, 23.805], [3.016, 4.764, 20.052], [4.401, 9.739, 17.945], [7.979, 3.49, 19.659], [3.598, 1.681, 17.11], [6.518, 8.828, 23.752], [8.27, 0.82, 21.978], [4.769, 6.066, 21.986], [3.222, 9.898, 20.183], [10.017, -0.298, 22.278], [4.8, 3.336, 19.732], [6.518, 6.385, 23.804], [10.019, 6.388, 23.803], [4.775, 8.791, 21.792], [4.766, 3.539, 21.796], [3.019, -0.298, 22.277], [4.331, 6.965, 18.849], [8.863, 9.558, 17.735], [1.268, 0.814, 21.994], [4.935, 8.786, 19.581], [4.771, 7.536, 23.377], [2.351, 0.936, 14.258], [3.019, 8.829, 23.746], [8.269, 2.286, 23.373], [3.524, 3.408, 16.243], [4.603, 4.264, 17.905], [8.269, 3.544, 21.791], [6.524, 1.135, 23.802], [8.268, 7.536, 23.378], [10.018, 3.579, 23.748], [6.521, -0.301, 22.276], [1.271, 9.888, 17.698], [10.221, 1.204, 16.191], [9.954, 0.79, 18.181], [10.047, 5.515, 18.244], [8.779, 2.311, 18.295], [1.269, 2.288, 23.381], [9.633, 5.733, 16.244], [3.02, 4.95, 22.282], [10.014, 8.829, 23.749], [9.564, 7.329, 18.934], [8.298, 3.568, 12.494], [4.515, 3.363, 14.6], [3.078, 9.245, 11.486], [3.613, 2.044, 13.17], [7.935, 3.642, 15.607], [3.394, 5.527, 16.073], [10.409, 8.114, 15.455], [4.132, 5.312, 14.128], [0.986, 5.993, 14.395], [6.464, 0.659, 17.064], [2.171, 5.191, 10.982], [6.233, 5.968, 18.644], [1.689, 3.49, 15.206], [3.653, 9.187, 15.205], [10.068, 4.391, 20.012]]}, "run_times": ["melt and quench of 2 cells with the learned potential PET-MAD, 64 runs (158 atoms): 4,064 to 5,571 s each on 4 vCPUs (AMD EPYC).", "r²SCAN relaxation, 126 runs (158 atoms): 115 to 1,168 s each on 16 vCPUs (AMD EPYC, Intel Xeon).", "HSE06 single point, 4 runs (158 atoms): 514 to 966 s each on 16 vCPUs (AMD EPYC, Intel Xeon)."]}